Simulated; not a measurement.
{"formula": "NpCu5Al7", "space_group": "Imm2", "property": "plasma frequency and Fermi velocity", "method": {"name": "r²SCAN", "program": "The DFT code and BoltzTraP2 26.3.1", "known_error": "In our tests on 28 metals, its plasma frequencies missed the measured ones by 13% in the median and were mostly too high, most of all in the magnets Fe and FeSn, at 1.7 and 2.6 times the measured."}, "notes": ["BoltzTraP2 interpolated the bands from 1664 irreducible k-points. The sums over the Fermi surface are at 300 K, without spin–orbit coupling. The plasma frequency is Drude's, unscreened. All electrons are taken to have one mean free path λ, which isn't calculated. Correlations that make electrons heavier are left out.", "In reality an actinide's 5f bands are much changed by spin–orbit coupling and by correlation, which are left out, so these figures are only a rough guide wherever those bands reach the Fermi level.", "These are the figures of the magnetic order that is given, and can change much with that order.", "The remaining notes are on the crystal's structure and ground state.", "A partly filled 5f shell has several states in r²SCAN, and a calculation can end in one that is up to 0.1 eV per atom above the lowest, with another gap and another ranking of the magnetic orders. In our tests, r²SCAN's volumes for metals with moments on uranium, plutonium or americium ran from 6% too small to 15% too large.", "The ground state's moments on neptunium are the spins alone, without the orbital moments that spin–orbit coupling brings. The real moments on neptunium, and their order, may be quite different, and in many such metals they vanish.", "DFT can miss strong correlation in the 5f bands of neptunium, so the real states at the Fermi level may be quite different.", "r²SCAN can give a metal moments that are too large, or that the real one lacks, and can choose the wrong order."], "values": {"plasma_frequency_eV": 3.37, "rms_fermi_velocity_1e5_m_per_s": 5.13, "resistivity_times_mean_free_path_1e-16_ohm_m2": 24.2, "lowest_plasma_frequency_eV": 3.06, "highest_plasma_frequency_eV": 3.77, "resistivity_times_mean_free_path_along_best_axis_1e-16_ohm_m2": 20.1, "resistivity_times_mean_free_path_along_worst_axis_1e-16_ohm_m2": 28.5}, "structure": {"cell": {"a": 5.035, "b": 8.725, "c": 8.702}, "sites": [["Np", "2a", 0, 0, 0], ["Cu", "2b", 0, 0.5, 0.2716], ["Cu", "8e", 0.2488, 0.2518, 0.7487], ["Al", "2a", 0, 0, 0.351], ["Al", "2a", 0, 0, 0.6539], ["Al", "2b", 0, 0.5, 0.725], ["Al", "4d", 0, 0.2906, 0.4935], ["Al", "4d", 0, 0.3477, 0.0072]], "relaxed_in": "r²SCAN", "starting_structure": "a calculated one from the Alexandria database"}, "ground_state": {"method": "r²SCAN", "program": "dft", "energy_above_hull_meV_per_atom": 0, "magnetic_order": "antiferromagnetic"}, "notes_on_the_results": {"notes": ["The plasma frequency is 3.77 eV along a, 3.22 along b and 3.06 along c, with a root mean square of 3.37. On their own k-mesh, these sums have 0.24 states per eV and atom at the Fermi level.", "The resistivity times λ is 20.1 × 10⁻¹⁶ Ω m² along a, 25.4 along b and 28.5 along c, with a harmonic mean of 24.2."]}, "run_times": {"this_property": ["r²SCAN single point with band energies, 20 runs (26 atoms, 250 k-points, spin-polarised): from 2.2 min (bands at 160 k-points) to 6.8 min (bands at 116 k-points) on 16 vCPUs, summing to 85 min.", "BoltzTraP2, band interpolation and Boltzmann transport, 5 runs (26 atoms, 20 bands): from 3 s (48 irreducible k-points) to 20 s (1,664 irreducible k-points) on 4 vCPUs, summing to 41 s.", "Together these used 23 vCPU-hours."]}}